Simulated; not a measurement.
{"formula": "Ga7Te10", "space_group": "R32", "property": "Seebeck coefficient against doping and temperature", "of": {"carriers": "holes"}, "method": {"name": "Boltzmann equation at a constant relaxation time, on r²SCAN's bands with spin–orbit coupling and without rVV10", "program": "The DFT code and BoltzTraP2 26.3.1", "known_error": "In our only tests with gaps over 1 eV in r²SCAN, on three oxides and TiCoSb, whose gaps reach 2.2 eV, it fell short of all 14 measured coefficients, typically by a third. Our checks add no k-points between the lines that a note describes, so a value can occasionally be off by several times what they show, above all where many bands cross near an edge, as in a supercell."}, "notes": ["Each mass is that of one parabolic band with as many holes and the same conductivity or Seebeck coefficient. Those are of the holes alone, and count the undoped crystal's own among them.", "The values without an axis are for grains of all orientations side by side.", "While one sign of carrier conducts, the coefficient depends on how the relaxation time changes with energy, and not on its length. The second set of values has scattering in proportion to the density of states, which in doped crystals missed measurements by more, nearly always falling short, and sometimes had the wrong sign.", "The highest power factor is sought among the dopings of 10¹⁷ to 10²¹ per cm³ that give the coefficient the carriers' own sign, and leave the Fermi level within 0.5 eV of the gap.", "Doping only moves the Fermi level in the static crystal's bands, which is crude at 10²¹ per cm³. Phonon drag and polarons are left out, and whether the crystal can be so doped or so heated isn't calculated.", "The remaining notes are on the crystal's structure and ground state.", "Without spin–orbit coupling, a narrow gap in r²SCAN+rVV10 of a compound of Sb, Te, Hg or Tl can be too wide as well as too narrow."], "caution": "Some of these results are doubtful; see the notes after them.", "structure": {"cell": {"a": 14.389, "c": 17.886}, "sites": [["Ga", "6c", 0, 0, 0.069], ["Ga", "18f", 0.0042, 0.4166, 0.7488], ["Ga", "18f", 0.0787, 0.1929, 0.2691], ["Te", "6c", 0, 0, 0.332], ["Te", "9d", 0.5872, 0, 0], ["Te", "9e", 0.1717, 0, 0.5], ["Te", "18f", 0.0316, 0.4665, 0.3954], ["Te", "18f", 0.0532, 0.8621, 0.1279]], "relaxed_in": "r²SCAN+rVV10", "starting_structure": "a measured one from the Crystallography Open Database"}, "values": {"net_doping_per_cm3": [1e+18, 1e+19, 1e+20, 1e+21], "seebeck_coefficient_microvolt_per_K": {"300 K": [587, 389, 197, 16], "600 K": [645, 448, 249, 51], "900 K": [171, 465, 279, 83]}, "seebeck_coefficient_with_scattering_by_density_of_states_microvolt_per_K": {"300 K": [536, 339, 151, 31], "600 K": [622, 425, 230, 63], "900 K": [292, 462, 274, 93]}, "seebeck_coefficient_by_axis_microvolt_per_K": {"a": {"300 K": [628, 430, 233, 23], "600 K": [665, 467, 267, 48], "900 K": [170, 470, 283, 70]}, "c": {"300 K": [561, 363, 170, 3], "600 K": [626, 428, 231, 55], "900 K": [172, 459, 275, 100]}}, "conductivity_over_relaxation_time_1e18_per_ohm_m_s": {"300 K": [0.014, 0.13, 1.3, 6.5], "600 K": [0.0092, 0.091, 0.87, 5.3], "900 K": [0.014, 0.07, 0.67, 4.6]}, "conductivity_over_relaxation_time_by_axis_1e18_per_ohm_m_s": {"a": {"300 K": [0.0078, 0.079, 0.8, 6.2], "600 K": [0.0068, 0.068, 0.66, 4.7], "900 K": [0.011, 0.055, 0.53, 3.8]}, "c": {"300 K": [0.025, 0.25, 2.2, 7.3], "600 K": [0.014, 0.14, 1.3, 6.5], "900 K": [0.02, 0.1, 0.94, 6.2]}}, "undoped_seebeck_coefficient_microvolt_per_K": {"600 K": -321, "900 K": -251}, "undoped_seebeck_coefficient_with_scattering_by_density_of_states_microvolt_per_K": {"600 K": -126, "900 K": -101}, "undoped_seebeck_coefficient_by_axis_microvolt_per_K": {"a": {"600 K": -339, "900 K": -255}, "c": {"600 K": -303, "900 K": -246}}, "undoped_conductivity_over_relaxation_time_1e18_per_ohm_m_s": {"600 K": 0.00033, "900 K": 0.014}, "undoped_conductivity_over_relaxation_time_by_axis_1e18_per_ohm_m_s": {"a": {"600 K": 0.00025, "900 K": 0.011}, "c": {"600 K": 0.00048, "900 K": 0.019}}, "undoped_carriers_of_each_sign_per_cm3": {"600 K": 1.3e+16, "900 K": 6.8e+17}, "fermi_level_below_the_valence_band_top_eV": {"300 K": [-0.12, -0.06, 0.01, 0.13], "600 K": [-0.3, -0.18, -0.05, 0.12], "900 K": [-0.46, -0.31, -0.12, 0.11]}, "conductivity_mass_in_electron_masses": {"300 K": [2.1, 2.1, 2.2, 4.3], "600 K": [3.1, 3.1, 3.2, 5.3], "900 K": [4.1, 4.1, 4.2, 6.1]}, "seebeck_mass_in_electron_masses": {"300 K": [2.1, 2.1, 2.0, 0.52], "600 K": [1.6, 1.6, 1.6, 0.86], "900 K": [1.4, 1.4, 1.3, 0.97]}, "highest_power_factor_over_relaxation_time_1e10_W_per_m_K2_s": {"300 K": 4.9, "600 K": 5.9, "900 K": 6.3}, "doping_at_that_power_factor_per_cm3": {"300 K": 1e+20, "600 K": 2e+20, "900 K": 3e+20}, "seebeck_coefficient_at_that_power_factor_microvolt_per_K": {"300 K": 176, "600 K": 190, "900 K": 196}, "gap_of_these_bands_eV": 1.06}, "ground_state": {"method": "r²SCAN+rVV10", "program": "dft", "energy_above_hull_meV_per_atom": 0, "magnetic_order": "none"}, "notes_on_the_results": {"notes": ["The undoped crystal's own electrons and holes change the coefficient by 10 μV/K or more up to 10¹⁹ per cm³ at 900 K, and the second set's often at heavier doping and lower temperature too. Those values hang on the gap, and on giving electrons and holes the same relaxation time. r²SCAN usually makes a gap too narrow. In the DFT code and without spin–orbit coupling, HSE06 gives these bands a gap of 1.58 eV.", "The bands have a gap of 1.06 eV, against a gap of 1.17 eV without spin–orbit coupling.", "Within 0.3 eV of their top, the valence bands have maxima at Γ (one valley) and at Γ (one valley, in one spin–orbit branch, 0.15 eV lower). Where the coupling parts the spins, a valley that is named for a point may lie beside it.", "The sums count the calculated bands' states within 1.2 eV of the band edges, with BoltzTraP2's limit on the Fermi function's argument (fd._FD_XMAX) set to 60. For the second set, our script finds the mean squared velocity at each energy in bins of 0.005 meV, on up to eight randomly shifted k-meshes.", "BoltzTraP2 interpolated the bands from 346 k-points that symmetry leaves distinct, and misses further points near the edges by about 1 meV. The crystal's lattice planes lie up to 10.2 Å apart, so each k-point near a band edge was put on a line of 12 across the zone, at right angles to those planes. As a check, the sums were repeated with lines of half as many, with other random shifts. That changes the given tables of Seebeck coefficients and conductivities by 2% or less, with a coefficient's size taken as at least 86 μV/K and at most 500.", "The undoped values hang on the gap, and the coefficient above all on the assumption that electrons and holes have the same relaxation time. At 600 K they hold only for a perfect crystal, since a real one's defects can outnumber so few carriers. At 300 K so few carriers cross the gap that they aren't given."]}, "run_times": {"this_property": ["r²SCAN single point, 2 runs (34 atoms): 15 s (3×3×3 k-mesh) and 32 s (54 k-points) on 16 vCPUs (AMD EPYC).", "r²SCAN single point with band energies, 3 runs (34 atoms, 3×3×3 k-mesh): from 40 s (bands at 15 k-points) to 53 s (bands at 34 k-points) on 16 vCPUs (AMD EPYC), summing to 2.3 min.", "r²SCAN+SOC single point with band energies, 5 runs (34 atoms, 3×3×3 k-mesh): from 1.7 min (bands at 12 k-points) to 5.0 min (bands at 42 k-points) on 16 vCPUs (AMD EPYC), summing to 21 min.", "r²SCAN+SOC single point with band energies, 3 runs (34 atoms, 3×3×3 k-mesh): from 12 min to 24 min (both of those: bands at 70 k-points) on 16 vCPUs (Intel Xeon), summing to 49 min.", "BoltzTraP2, band interpolation and Boltzmann transport, 2 runs (34 atoms, 38 bands): 16 s (309 irreducible k-points) and 19 s (346 irreducible k-points) on 4 vCPUs (Intel Xeon).", "BoltzTraP2, band interpolation and search for valleys (34 atoms, 38 bands, 143 irreducible k-points): 2 s on 4 vCPUs (Intel Xeon).", "Together these used 19 vCPU-hours."]}}